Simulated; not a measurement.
{"formula": "LiBa2NpO6", "space_group": "C2/m", "property": "Bader charges", "method": {"name": "r²SCAN, with Bader's analysis of the density", "program": "our DFT code", "known_error": "In our tests on over 100 crystals, our DFT code's and VASP's mean charges of an element differed by 0.01 e in the median, and by about 0.3 e at most, in perchlorates, where our DFT code's match a calculation with all the electrons."}, "notes": ["A Bader charge is not an oxidation state: in a salt it's usually smaller, and in an alloy it also counts how the atoms share the space.", "Our own script averages the atoms' charges, and gives any maximum of the density on a bond between two like atoms of a non-metal or metalloid to those atoms.", "The values leave out spin–orbit coupling.", "The remaining notes are on the crystal's structure and ground state.", "Where empty 5f levels set the gap, that in r²SCAN can be far narrower than a hybrid functional's, and we haven't tested it against measurement.", "With spin–orbit coupling a gap in r²SCAN is usually too narrow, so it needn't be nearer the real one than the gap without."], "structure": {"cell": {"a": 10.261, "b": 5.919, "c": 5.943, "beta": 125.39}, "sites": [["Li", "2a", 0, 0, 0], ["Ba", "4i", 0.2505, 0, 0.7507], ["Np", "2d", 0, 0.5, 0.5], ["O", "4i", 0.2604, 0, 0.2869], ["O", "8j", 0.0134, 0.2603, 0.7525]], "relaxed_in": "r²SCAN", "starting_structure": "a calculated one from the Alexandria database"}, "values": {"mean_charges_e": {"Li": 0.91, "Ba": 1.62, "Np": 2.82, "O": -1.16}, "mean_basin_volumes_Å3": {"Li": 3.2, "Ba": 22.8, "Np": 12.6, "O": 14.3}}, "ground_state": {"method": "r²SCAN", "program": "our DFT code", "energy_above_hull_meV_per_atom": 0, "magnetic_order": "none"}, "run_times": {"this_property": ["Our DFT code, r²SCAN single point with Bader charges (10 atoms, 280 k-points): 35 s on 4 vCPUs (Intel Xeon)."]}}